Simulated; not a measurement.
{"series": "on hydroxylated α-Al₂O₃(0001), with 15.3 bridging OH per nm²: first MCl₄ binds at O–H and loses Cl as HCl; and in this step H₂O replaces the grafted group's Cl with OH, releasing HCl", "what_changes": "the central atom M", "about": "These values are gathered from the members' own records, and the series may have further members that aren't given here. A pair of members is compared in the methods that have both. The methods disagree on it if two put it in opposite orders, each by more than any stated margin, and it's otherwise too close to tell if one is within that margin. Signs are counted likewise. A percentage is null where the mean size is within the margin. Agreement between methods doesn't show that they're right.", "quantities": [{"quantity": "the barrier from the lowest earlier minimum on the surface to the saddle, in eV", "methods_and_checks": ["Plane-wave PAW DFT on slabs in VASP 6.6.1, with no zero-point terms. A learned potential proposed the structures, r²SCAN+rVV10 converged them, and any other method is a single point on those. This sort of step missed our check against measurements. Against 4 measured apparent activation energies, of silanes with silica's OH and of water with Al–CH₃, with zero-point terms added, r²SCAN+rVV10 was off by 0.27 eV on average (31% of their mean size), and too low in 2. On the same structures the error was 0.26 eV (30%) in HSE06-D3(BJ), 0.28 eV (33%) in rev-vdW-DF2, 0.48 eV (56%) in RPBE. Of 5 differences over 0.3 eV between those cases, r²SCAN+rVV10 had the right sign in 3, and was off by 0.45 eV (55%) on average. One reference was measured in supercritical CO₂, and one is our slope through two measured rates. No barrier of a metal precursor, or on a nitride, was checked. As a rough test of energies, one molecule's ligand exchanges in r²SCAN+rVV10 released this share of a whole cycle's measured heat, which includes the film's condensation: 72% for Al₂O₃. These checks, and any counts of repeated searches, are from calculations in our DFT code, another code. On our DFT code's structures for 81 cases, VASP's barriers and energies differed from that code's by a mean 0.016 eV in r²SCAN+rVV10 (1.4% of their mean size), by 0.009 eV or less in HSE06-D3(BJ) and RPBE (under 1%), and by 0.031 eV in rev-vdW-DF2 (3%). In the 38 quickest of 64 cases that were repeated whole, r²SCAN+rVV10's values differed by a median 0.013 eV (1%). But three of those searches ended with another path or site, and had values up to fourfold, or 1.5 eV, apart. RPBE has no dispersion term, so can put a state that dispersion binds, as it does a large adsorbed molecule, far too high. The methods' agreement is therefore also counted without it."], "members": [{"member": "Si", "note": "Its value was withheld."}, {"member": "Ti", "r²SCAN+rVV10": 0.85, "HSE06-D3(BJ)": 0.9, "rev-vdW-DF2": 0.83, "RPBE": 0.87}, {"member": "Zr", "r²SCAN+rVV10": 0.78, "HSE06-D3(BJ)": 0.79, "rev-vdW-DF2": 0.73, "RPBE": 0.65}], "agreement": {"margin": 0.03, "all methods but RPBE": {"on_each_member's_sign": {"agree": 2, "disagree": 0}, "on_each_pair's_order": {"agree": 1, "disagree": 0}}, "all methods": {"on_each_member's_sign": {"agree": 2, "disagree": 0}, "on_each_pair's_order": {"agree": 1, "disagree": 0}}, "HSE06-D3(BJ) against r²SCAN+rVV10": {"on_each_member's_sign": {"agree": 2, "disagree": 0}, "on_each_pair's_order": {"agree": 1, "disagree": 0}, "mean_difference": 0.03, "mean_absolute_difference_as_percent_of_the_mean_size": 3.7, "mean_absolute_difference_in_changes_between_members_as_percent_of_their_mean_size": 57.1}, "rev-vdW-DF2 against r²SCAN+rVV10": {"on_each_member's_sign": {"agree": 2, "disagree": 0}, "on_each_pair's_order": {"agree": 1, "disagree": 0}, "mean_difference": -0.035, "mean_absolute_difference_as_percent_of_the_mean_size": 4.3, "mean_absolute_difference_in_changes_between_members_as_percent_of_their_mean_size": 42.9}, "RPBE against r²SCAN+rVV10": {"on_each_member's_sign": {"agree": 2, "disagree": 0}, "on_each_pair's_order": {"agree": 1, "disagree": 0}, "mean_difference": -0.055, "mean_absolute_difference_as_percent_of_the_mean_size": 9.2, "mean_absolute_difference_in_changes_between_members_as_percent_of_their_mean_size": 214.3}}}, {"quantity": "the largest rise on the whole way from the reactants to the products, any desorption included, in eV", "methods_and_checks": ["Plane-wave PAW DFT on slabs in VASP 6.6.1, with no zero-point terms. A learned potential proposed the structures, r²SCAN+rVV10 converged them, and any other method is a single point on those. This sort of step missed our check against measurements. Against 4 measured apparent activation energies, of silanes with silica's OH and of water with Al–CH₃, with zero-point terms added, r²SCAN+rVV10 was off by 0.27 eV on average (31% of their mean size), and too low in 2. On the same structures the error was 0.26 eV (30%) in HSE06-D3(BJ), 0.28 eV (33%) in rev-vdW-DF2, 0.48 eV (56%) in RPBE. Of 5 differences over 0.3 eV between those cases, r²SCAN+rVV10 had the right sign in 3, and was off by 0.45 eV (55%) on average. One reference was measured in supercritical CO₂, and one is our slope through two measured rates. No barrier of a metal precursor, or on a nitride, was checked. As a rough test of energies, one molecule's ligand exchanges in r²SCAN+rVV10 released this share of a whole cycle's measured heat, which includes the film's condensation: 72% for Al₂O₃. These checks, and any counts of repeated searches, are from calculations in our DFT code, another code. On our DFT code's structures for 81 cases, VASP's barriers and energies differed from that code's by a mean 0.016 eV in r²SCAN+rVV10 (1.4% of their mean size), by 0.009 eV or less in HSE06-D3(BJ) and RPBE (under 1%), and by 0.031 eV in rev-vdW-DF2 (3%). In the 38 quickest of 64 cases that were repeated whole, r²SCAN+rVV10's values differed by a median 0.013 eV (1%). But three of those searches ended with another path or site, and had values up to fourfold, or 1.5 eV, apart. RPBE has no dispersion term, so can put a state that dispersion binds, as it does a large adsorbed molecule, far too high. The methods' agreement is therefore also counted without it."], "members": [{"member": "Si", "note": "Its value was withheld."}, {"member": "Ti", "r²SCAN+rVV10": 1.02, "HSE06-D3(BJ)": 1.04, "rev-vdW-DF2": 0.98, "RPBE": 0.87}, {"member": "Zr", "r²SCAN+rVV10": 1.2, "HSE06-D3(BJ)": 1.22, "rev-vdW-DF2": 1.11, "RPBE": 0.65}], "agreement": {"margin": 0.03, "all methods but RPBE": {"on_each_member's_sign": {"agree": 2, "disagree": 0}, "on_each_pair's_order": {"agree": 1, "disagree": 0}}, "all methods": {"on_each_member's_sign": {"agree": 2, "disagree": 0}, "on_each_pair's_order": {"agree": 0, "disagree": 1}}, "HSE06-D3(BJ) against r²SCAN+rVV10": {"on_each_member's_sign": {"agree": 2, "disagree": 0}, "on_each_pair's_order": {"agree": 1, "disagree": 0}, "mean_difference": 0.02, "mean_absolute_difference_as_percent_of_the_mean_size": 1.8, "mean_absolute_difference_in_changes_between_members_as_percent_of_their_mean_size": 0.0}, "rev-vdW-DF2 against r²SCAN+rVV10": {"on_each_member's_sign": {"agree": 2, "disagree": 0}, "on_each_pair's_order": {"agree": 1, "disagree": 0}, "mean_difference": -0.065, "mean_absolute_difference_as_percent_of_the_mean_size": 5.9, "mean_absolute_difference_in_changes_between_members_as_percent_of_their_mean_size": 27.8}, "RPBE against r²SCAN+rVV10": {"on_each_member's_sign": {"agree": 2, "disagree": 0}, "on_each_pair's_order": {"agree": 0, "disagree": 1}, "mean_difference": -0.35, "mean_absolute_difference_as_percent_of_the_mean_size": 31.5, "mean_absolute_difference_in_changes_between_members_as_percent_of_their_mean_size": 222.2}}}, {"quantity": "the saddle's energy from the gas, in eV", "methods_and_checks": ["Plane-wave PAW DFT on slabs in VASP 6.6.1, with no zero-point terms. A learned potential proposed the structures, r²SCAN+rVV10 converged them, and any other method is a single point on those. This sort of step missed our check against measurements. Against 4 measured apparent activation energies, of silanes with silica's OH and of water with Al–CH₃, with zero-point terms added, r²SCAN+rVV10 was off by 0.27 eV on average (31% of their mean size), and too low in 2. On the same structures the error was 0.26 eV (30%) in HSE06-D3(BJ), 0.28 eV (33%) in rev-vdW-DF2, 0.48 eV (56%) in RPBE. Of 5 differences over 0.3 eV between those cases, r²SCAN+rVV10 had the right sign in 3, and was off by 0.45 eV (55%) on average. One reference was measured in supercritical CO₂, and one is our slope through two measured rates. No barrier of a metal precursor, or on a nitride, was checked. As a rough test of energies, one molecule's ligand exchanges in r²SCAN+rVV10 released this share of a whole cycle's measured heat, which includes the film's condensation: 72% for Al₂O₃. These checks, and any counts of repeated searches, are from calculations in our DFT code, another code. On our DFT code's structures for 81 cases, VASP's barriers and energies differed from that code's by a mean 0.016 eV in r²SCAN+rVV10 (1.4% of their mean size), by 0.009 eV or less in HSE06-D3(BJ) and RPBE (under 1%), and by 0.031 eV in rev-vdW-DF2 (3%). In the 38 quickest of 64 cases that were repeated whole, r²SCAN+rVV10's values differed by a median 0.013 eV (1%). But three of those searches ended with another path or site, and had values up to fourfold, or 1.5 eV, apart. RPBE has no dispersion term, so can put a state that dispersion binds, as it does a large adsorbed molecule, far too high. The methods' agreement is therefore also counted without it."], "members": [{"member": "Si", "note": "Its value was withheld."}, {"member": "Ti", "r²SCAN+rVV10": 0.05, "HSE06-D3(BJ)": 0.15, "rev-vdW-DF2": 0.08, "RPBE": 0.54}, {"member": "Zr", "r²SCAN+rVV10": -0.02, "HSE06-D3(BJ)": 0.05, "rev-vdW-DF2": -0.01, "RPBE": 0.32}], "agreement": {"margin": 0.03, "all methods but RPBE": {"on_each_member's_sign": {"agree": 1, "disagree": 0, "too_close_to_tell": 1}, "on_each_pair's_order": {"agree": 1, "disagree": 0}}, "all methods": {"on_each_member's_sign": {"agree": 1, "disagree": 0, "too_close_to_tell": 1}, "on_each_pair's_order": {"agree": 1, "disagree": 0}}, "HSE06-D3(BJ) against r²SCAN+rVV10": {"on_each_member's_sign": {"agree": 1, "disagree": 0, "too_close_to_tell": 1}, "on_each_pair's_order": {"agree": 1, "disagree": 0}, "mean_difference": 0.085, "mean_absolute_difference_as_percent_of_the_mean_size": 242.9, "mean_absolute_difference_in_changes_between_members_as_percent_of_their_mean_size": 42.9}, "rev-vdW-DF2 against r²SCAN+rVV10": {"on_each_member's_sign": {"agree": 1, "disagree": 0, "too_close_to_tell": 1}, "on_each_pair's_order": {"agree": 1, "disagree": 0}, "mean_difference": 0.02, "mean_absolute_difference_as_percent_of_the_mean_size": 57.1, "mean_absolute_difference_in_changes_between_members_as_percent_of_their_mean_size": 28.6}, "RPBE against r²SCAN+rVV10": {"on_each_member's_sign": {"agree": 1, "disagree": 0, "too_close_to_tell": 1}, "on_each_pair's_order": {"agree": 1, "disagree": 0}, "mean_difference": 0.415, "mean_absolute_difference_as_percent_of_the_mean_size": 1185.7, "mean_absolute_difference_in_changes_between_members_as_percent_of_their_mean_size": 214.3}}}, {"quantity": "the adsorption energy, in eV", "methods_and_checks": ["Plane-wave PAW DFT on slabs in VASP 6.6.1, with no zero-point terms. A learned potential proposed the structures, r²SCAN+rVV10 converged them, and any other method is a single point on those. This sort of step missed our check against measurements. Against 4 measured apparent activation energies, of silanes with silica's OH and of water with Al–CH₃, with zero-point terms added, r²SCAN+rVV10 was off by 0.27 eV on average (31% of their mean size), and too low in 2. On the same structures the error was 0.26 eV (30%) in HSE06-D3(BJ), 0.28 eV (33%) in rev-vdW-DF2, 0.48 eV (56%) in RPBE. Of 5 differences over 0.3 eV between those cases, r²SCAN+rVV10 had the right sign in 3, and was off by 0.45 eV (55%) on average. One reference was measured in supercritical CO₂, and one is our slope through two measured rates. No barrier of a metal precursor, or on a nitride, was checked. As a rough test of energies, one molecule's ligand exchanges in r²SCAN+rVV10 released this share of a whole cycle's measured heat, which includes the film's condensation: 72% for Al₂O₃. These checks, and any counts of repeated searches, are from calculations in our DFT code, another code. On our DFT code's structures for 81 cases, VASP's barriers and energies differed from that code's by a mean 0.016 eV in r²SCAN+rVV10 (1.4% of their mean size), by 0.009 eV or less in HSE06-D3(BJ) and RPBE (under 1%), and by 0.031 eV in rev-vdW-DF2 (3%). In the 38 quickest of 64 cases that were repeated whole, r²SCAN+rVV10's values differed by a median 0.013 eV (1%). But three of those searches ended with another path or site, and had values up to fourfold, or 1.5 eV, apart. RPBE has no dispersion term, so can put a state that dispersion binds, as it does a large adsorbed molecule, far too high. The methods' agreement is therefore also counted without it."], "members": [{"member": "Si", "note": "Its own record lists a doubt.", "r²SCAN+rVV10": -0.73, "HSE06-D3(BJ)": -0.66, "rev-vdW-DF2": -0.67, "RPBE": -0.24}, {"member": "Ti", "r²SCAN+rVV10": -0.8, "HSE06-D3(BJ)": -0.75, "rev-vdW-DF2": -0.75, "RPBE": -0.34}, {"member": "Zr", "r²SCAN+rVV10": -0.79, "HSE06-D3(BJ)": -0.74, "rev-vdW-DF2": -0.74, "RPBE": -0.33}], "agreement": {"margin": 0.03, "all methods but RPBE": {"on_each_member's_sign": {"agree": 3, "disagree": 0}, "on_each_pair's_order": {"agree": 2, "disagree": 0, "too_close_to_tell": 1}}, "all methods": {"on_each_member's_sign": {"agree": 3, "disagree": 0}, "on_each_pair's_order": {"agree": 2, "disagree": 0, "too_close_to_tell": 1}}, "HSE06-D3(BJ) against r²SCAN+rVV10": {"on_each_member's_sign": {"agree": 3, "disagree": 0}, "on_each_pair's_order": {"agree": 2, "disagree": 0, "too_close_to_tell": 1}, "mean_difference": 0.0567, "mean_absolute_difference_as_percent_of_the_mean_size": 7.3, "mean_absolute_difference_in_changes_between_members_as_percent_of_their_mean_size": 28.6}, "rev-vdW-DF2 against r²SCAN+rVV10": {"on_each_member's_sign": {"agree": 3, "disagree": 0}, "on_each_pair's_order": {"agree": 2, "disagree": 0, "too_close_to_tell": 1}, "mean_difference": 0.0533, "mean_absolute_difference_as_percent_of_the_mean_size": 6.9, "mean_absolute_difference_in_changes_between_members_as_percent_of_their_mean_size": 14.3}, "RPBE against r²SCAN+rVV10": {"on_each_member's_sign": {"agree": 3, "disagree": 0}, "on_each_pair's_order": {"agree": 2, "disagree": 0, "too_close_to_tell": 1}, "mean_difference": 0.47, "mean_absolute_difference_as_percent_of_the_mean_size": 60.8, "mean_absolute_difference_in_changes_between_members_as_percent_of_their_mean_size": 42.9}}}, {"quantity": "the reaction energy, in eV", "methods_and_checks": ["Plane-wave PAW DFT on slabs in VASP 6.6.1, with no zero-point terms. A learned potential proposed the structures, r²SCAN+rVV10 converged them, and any other method is a single point on those. This sort of step missed our check against measurements. Against 4 measured apparent activation energies, of silanes with silica's OH and of water with Al–CH₃, with zero-point terms added, r²SCAN+rVV10 was off by 0.27 eV on average (31% of their mean size), and too low in 2. On the same structures the error was 0.26 eV (30%) in HSE06-D3(BJ), 0.28 eV (33%) in rev-vdW-DF2, 0.48 eV (56%) in RPBE. Of 5 differences over 0.3 eV between those cases, r²SCAN+rVV10 had the right sign in 3, and was off by 0.45 eV (55%) on average. One reference was measured in supercritical CO₂, and one is our slope through two measured rates. No barrier of a metal precursor, or on a nitride, was checked. As a rough test of energies, one molecule's ligand exchanges in r²SCAN+rVV10 released this share of a whole cycle's measured heat, which includes the film's condensation: 72% for Al₂O₃. These checks, and any counts of repeated searches, are from calculations in our DFT code, another code. On our DFT code's structures for 81 cases, VASP's barriers and energies differed from that code's by a mean 0.016 eV in r²SCAN+rVV10 (1.4% of their mean size), by 0.009 eV or less in HSE06-D3(BJ) and RPBE (under 1%), and by 0.031 eV in rev-vdW-DF2 (3%). In the 38 quickest of 64 cases that were repeated whole, r²SCAN+rVV10's values differed by a median 0.013 eV (1%). But three of those searches ended with another path or site, and had values up to fourfold, or 1.5 eV, apart. RPBE has no dispersion term, so can put a state that dispersion binds, as it does a large adsorbed molecule, far too high. The methods' agreement is therefore also counted without it."], "members": [{"member": "Si", "note": "Its own record lists a doubt.", "r²SCAN+rVV10": -0.43, "HSE06-D3(BJ)": -0.33, "rev-vdW-DF2": -0.35, "RPBE": -0.22}, {"member": "Ti", "r²SCAN+rVV10": 0.22, "HSE06-D3(BJ)": 0.29, "rev-vdW-DF2": 0.23, "RPBE": 0.15}, {"member": "Zr", "r²SCAN+rVV10": 0.4, "HSE06-D3(BJ)": 0.47, "rev-vdW-DF2": 0.37, "RPBE": 0.31}], "agreement": {"margin": 0.03, "all methods but RPBE": {"on_each_member's_sign": {"agree": 3, "disagree": 0}, "on_each_pair's_order": {"agree": 3, "disagree": 0}}, "all methods": {"on_each_member's_sign": {"agree": 3, "disagree": 0}, "on_each_pair's_order": {"agree": 3, "disagree": 0}}, "HSE06-D3(BJ) against r²SCAN+rVV10": {"on_each_member's_sign": {"agree": 3, "disagree": 0}, "on_each_pair's_order": {"agree": 3, "disagree": 0}, "mean_difference": 0.08, "mean_absolute_difference_as_percent_of_the_mean_size": 22.9, "mean_absolute_difference_in_changes_between_members_as_percent_of_their_mean_size": 3.6}, "rev-vdW-DF2 against r²SCAN+rVV10": {"on_each_member's_sign": {"agree": 3, "disagree": 0}, "on_each_pair's_order": {"agree": 3, "disagree": 0}, "mean_difference": 0.02, "mean_absolute_difference_as_percent_of_the_mean_size": 11.4, "mean_absolute_difference_in_changes_between_members_as_percent_of_their_mean_size": 13.3}, "RPBE against r²SCAN+rVV10": {"on_each_member's_sign": {"agree": 3, "disagree": 0}, "on_each_pair's_order": {"agree": 3, "disagree": 0}, "mean_difference": 0.0167, "mean_absolute_difference_as_percent_of_the_mean_size": 35.2, "mean_absolute_difference_in_changes_between_members_as_percent_of_their_mean_size": 36.1}}}]}